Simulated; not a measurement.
{"formula": "CaSc4Se5", "space_group": "C2/m", "property": "Bader charges", "method": {"name": "r²SCAN, with Bader's analysis of the density", "program": "our DFT code", "known_error": "In our tests on over 100 crystals, our DFT code's and VASP's mean charges of an element differed by 0.01 e in the median, and by about 0.3 e at most, in perchlorates, where our DFT code's match a calculation with all the electrons."}, "notes": ["Sites are numbered by element in the order of the structure's list, and are given only where an element's atoms differ by 0.05 e or more.", "A Bader charge is not an oxidation state: in a salt it's usually smaller, and in an alloy it also counts how the atoms share the space.", "Our own script averages the atoms' charges, and gives any maximum of the density on a bond between two like atoms of a non-metal or metalloid to those atoms.", "Electrons between the atoms, as in an electride, count as an atom's unless the density has a maximum there."], "structure": {"cell": {"a": 13.032, "b": 3.914, "c": 9.614, "beta": 119.45}, "sites": [["Ca", "2a", 0, 0, 0], ["Sc", "4i", 0.1934, 0, 0.7808], ["Sc", "4i", 0.4075, 0, 0.5943], ["Se", "2c", 0, 0, 0.5], ["Se", "4i", 0.2011, 0, 0.3103], ["Se", "4i", 0.3903, 0, 0.1018]], "relaxed_in": "r²SCAN", "starting_structure": "a calculated one from the Alexandria database"}, "values": {"mean_charges_e": {"Ca": 1.43, "Sc": 1.59, "Se": -1.55}, "charges_of_unlike_sites_e": {"Se1": -1.72, "Se2": -1.53, "Se3": -1.5}, "mean_basin_volumes_Å3": {"Ca": 12.9, "Sc": 11.8, "Se": 30.7}}, "ground_state": {"method": "r²SCAN", "program": "our DFT code", "energy_above_hull_meV_per_atom": 46, "magnetic_order": "none"}, "run_times": {"this_property": ["Our DFT code, r²SCAN single point with Bader charges (10 atoms, 432 k-points): 20 s on 16 vCPUs (AMD EPYC)."]}}